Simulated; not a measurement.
{"formula": "Co2Rh2Ir3", "space_group": "C2/m", "property": "magnetic moments under pressure", "method": {"name": "r²SCAN, from cells of slightly less and more volume with the shape and atoms relaxed, at 0 K", "program": "dft", "known_error": "In our tests of r²SCAN on three strongly magnetic metals, the net moment's fall with pressure was within 12% of the measured one in two of them, but three times too small in YFe₂, and in 29 crystals whose d ln m/d ln V was 1 or more, another meta-GGA found no magnetic order in half, and typically differed by a factor of two in the rest."}, "notes": ["The values leave out spin–orbit coupling.", "The remaining notes are on the crystal's structure and ground state.", "r²SCAN puts the magnetic metals Cr, Fe and Co too low in energy beside many of their compounds, so one that has been made can seem unstable, most of all where that element is among its competing phases.", "r²SCAN can give a metal moments that are too large, or that the real one lacks, and can choose the wrong order."], "structure": {"cell": {"a": 8.801, "b": 2.677, "c": 7.892, "beta": 95.69}, "sites": [["Co", "4i", 0.4309, 0, 0.716], ["Rh", "4i", 0.2855, 0, 0.1456], ["Ir", "2a", 0, 0, 0], ["Ir", "4i", 0.1411, 0, 0.5665]], "relaxed_in": "r²SCAN", "starting_structure": "a calculated one from the Alexandria database"}, "values": {"log_moment_slope_with_log_volume": 1.25, "hydrostatic_bulk_modulus_GPa": 285}, "ground_state": {"method": "r²SCAN", "program": "dft", "energy_above_hull_meV_per_atom": 49, "magnetic_order": "antiferromagnetic"}, "notes_on_the_results": {"notes": ["With 2% less and more volume (steps of 0.02 in ln V), and the shape and atoms relaxed, in the same magnetic order, the pressure changes by +5.99 and −5.42 GPa, which is a bulk modulus of 285 GPa. Each 1% of volume changes a by 0.32%, b by 0.31% and c by 0.37%, and the angles too.", "The integral of the spin density's size, which is 0.66 μB per atom, changes by −2.61% when squeezed and by +2.38% when stretched, so d ln m/d ln V is 1.25."]}, "run_times": {"this_property": ["r²SCAN relaxation in a fixed cell, 7 runs (14 atoms, 540 k-points, spin-polarised): from 48 s (2 steps) to 2.9 min (5 steps) on 16 vCPUs (Intel Xeon), summing to 11 min."]}}